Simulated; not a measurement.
{"formula": "Ba2(BO3)Br", "space_group": "P-3m1", "property": "band gap", "method": {"name": "HSE06, without phonons or spin–orbit coupling, but for the values that name the coupling", "program": "dft"}, "structure": {"cell": {"a": 5.527, "c": 11.089}, "sites": [["Ba", "2d", "1/3", "2/3", 0.0733], ["Ba", "2d", "1/3", "2/3", 0.7019], ["B", "2c", 0, 0, 0.1322], ["O", "6i", 0.1449, 0.8551, 0.8681], ["Br", "2d", "1/3", "2/3", 0.3874]], "relaxed_in": "r²SCAN", "starting_structure": "a calculated one from the Open Quantum Materials Database"}, "values": {"band_gap_eV": 4.89, "gap_type": "direct", "valence_top_at": "Γ", "conduction_bottom_at": "Γ", "least_direct_gap_eV": 4.89, "band_gap_with_spin_orbit_eV": 4.89}, "ground_state": {"method": "r²SCAN", "program": "dft", "energy_above_hull_meV_per_atom": 0, "band_gap_eV": 3.97, "magnetic_order": "none"}, "notes_on_the_results": {"notes": ["The valence bands are as high at A, to within 0.01 eV.", "Spin–orbit coupling doesn't change the gap in r²SCAN on this structure, and so is taken not to change HSE06's."], "on_the_method": {"known_error": "In our tests on crystals other than halides to which it gave 4 to 6 eV, HSE06 missed 14 measured band gaps by 0.4 eV on average, nearly always too narrow, and 28 edges of absorption by as much, either way."}}, "run_times": {"this_property": ["HSE06 single point with band energies (14 atoms, 36 k-points, bands at 3 k-points): 20 s on 16 vCPUs (AMD EPYC).", "r²SCAN+SOC single point with band energies (14 atoms, 36 k-points, with a search for the band edges over many further k-points): 13 s on 16 vCPUs (AMD EPYC).", "Together these used 8.8 vCPU-minutes.", "Of these, the runs added for a study of the band edges with spin–orbit coupling (methods run: r²SCAN+SOC) used 3.5 vCPU-minutes.", "A calculation may also rest on runs that weren't added for it."]}}